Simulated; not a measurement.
{"formula": "PdAl", "space_group": "Pm-3m", "property": "surface energy and work function", "of": {"face": "(1 0 0)", "termination": "half a plane of Al, with Pd at 1.53 Å beneath it as cut"}, "method": {"name": "r²SCAN on a slab", "program": "dft", "known_error": "In our r²SCAN tests, work functions were 0.2 eV too low on average and up to 0.7 (37 faces of 16 crystals), and five elements' mean surface energies within 21% of measurement; compounds' are untested."}, "notes": ["The surface stress is rough: in our test on one face of a metal, it went from 0.8 to 1.9 N/m with the mesh and the thickness.", "The cut leaves half of one plane on each side, and a face that ends in a whole plane can have very different values.", "The cut breaks 43.0 Pd–Al (2.64 Å), 32.2 Al–Al (3.05 Å) and 10.7 Pd–Pd (3.05 Å) bonds per nm², for the two new faces together.", "The slab is bare and stoichiometric. A learned potential (PET-OMat) chose its cut and starting positions, from which r²SCAN relaxed it. A reconstruction may have been missed, and no other thickness was tried.", "The remaining notes are on the crystal's structure and ground state.", "A real form can lie above another if it is made at high pressure or temperature. DFT can also misrank two forms, as r²SCAN puts rutile above anatase, and hcp Co above bcc."], "values": {"surface_energy_J_per_m2": 1.9, "work_function_eV": 3.83, "tensile_surface_stress_averaged_over_directions_N_per_m": 1.9, "outer_atoms_move_out_from_slab_middle_A": {"Al": -0.28}}, "structure": {"cell": {"a": 3.052}, "sites": [["Pd", "1a", 0, 0, 0], ["Al", "1b", 0.5, 0.5, 0.5]], "relaxed_in": "r²SCAN", "starting_structure": "a calculated one from the Materials Project", "slab": {"atoms": 20, "thickness_A": 15.3, "surface_cell": {"a": 4.32, "b": 4.32, "gamma": 90.0}}}, "ground_state": {"method": "r²SCAN", "program": "dft", "energy_above_hull_meV_per_atom": 35, "magnetic_order": "none"}, "notes_on_the_results": {"notes": ["Another cut of this face gives 2.01 J/m², as the mean of its two sides.", "Another cut of this face gives 1.89 J/m².", "The remaining notes are on the crystal's structure and ground state.", "The crystal lies 35 meV per atom above another structure of this formula, one from the Materials Project in space group P2_13."]}, "run_times": {"this_property": ["The learned potential PET-OMat, first guess at the structure, which DFT may not use (2 atoms): 6 s on 4 vCPUs (Intel Xeon).", "The learned potential PET-OMat, screening and relaxations of candidate slabs, 3 runs (at most 112 atoms): from 21 s (1 face) to 71 s (7 faces) on 16 vCPUs, summing to 1.9 min.", "r²SCAN relaxation in a fixed cell (14 atoms, 108 k-points, cell with vacuum, 4 steps): 42 s on 4 vCPUs (Intel Xeon Platinum 8488C).", "r²SCAN relaxation in a fixed cell, 5 runs (cell with vacuum): from 7 s (20 atoms, 81 k-points, 4 steps) to 25 s (36 atoms, 45 k-points, 5 steps) on 16 vCPUs (AMD EPYC), summing to 74 s.", "r²SCAN single point, 8 runs: from 11 s (2 atoms, 7,128 k-points) to 90 s (14 atoms, 234 k-points, cell with vacuum) on 4 vCPUs, summing to 4.0 min.", "r²SCAN single point, 4 runs (cell with vacuum): from 13 s (20 atoms, 169 k-points) to 28 s (36 atoms, 104 k-points) on 16 vCPUs (AMD EPYC), summing to 73 s.", "Together these used 89 vCPU-minutes.", "These runs were for 6 cuts of its faces together."]}}